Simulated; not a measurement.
{"material": "amorphous Si₆₆Y₂₃P₁₁ oxide", "nominal_atomic_percent": {"O": 65.99, "P": 3.74, "Si": 22.45, "Y": 7.82}, "how_its_cells_were_made": "The learned potential PET-MAD-S 1.6 cooled 6 melts of about 101 atoms (starting temperature 3900 to 4300 K) at 85 to 95 K/ps, with its pressure corrected to DFT's, to 45% of their starting temperature, and then to 300 K in a few ps. VASP, in r²SCAN+rVV10 without spin, then relaxed each glass's atoms and volume at 0 K. Springs kept the hot anions from pairing. So fast a quench leaves more disorder than a real glass has, and the composition may really crystallise or unmix.", "cell": "Number 1 of 6. One cell's values scatter about the glass's.", "atoms_in_the_cell": {"O": 66, "P": 4, "Si": 22, "Y": 8}, "structure": {"method": "A learned potential's quench, last relaxed in r²SCAN+rVV10 by our DFT code.", "cubic_cell_side_angstrom": 11.307, "positions_angstrom": {"O": [[7.81, 6.12, 7.81], [7.68, 5.41, 10.27], [8.01, 9.37, 3.99], [0.27, 10.2, 9.78], [6.79, 3.53, 6.24], [0.61, 3.48, 10.38], [3.55, 7.02, 7.42], [1.06, 3.5, 7.01], [10.52, 5.7, 11.12], [6.74, 10.57, 6.03], [4.57, 2.73, 4.66], [1.82, 5.21, 0.67], [2.88, 11.17, 11.09], [4.16, 8.69, 9.19], [3.35, 3.69, 2.56], [4.06, 1.19, 1.74], [1.85, 0.08, 2.27], [6.84, 2.12, 2.28], [5.85, 8.33, 2.72], [0.43, 7.54, 9.58], [6.32, 6.85, 5.67], [4.71, 7.74, 0.31], [8.63, 5.57, 5.27], [8.63, 8.02, 6.4], [6.27, 1.1, 11.01], [5.95, 11.1, 8.64], [11.17, 1.71, 2.82], [4.19, 9.23, 6.66], [5.65, 4.78, 3.4], [8.78, 0.59, 1.46], [3.35, 5.21, 4.67], [9.47, 3.63, 10.03], [9.4, 10.45, 5.9], [10.77, 10.35, 2.4], [7.25, 3.32, 8.92], [3.58, 7.26, 2.7], [0.46, 4.06, 3.37], [9.44, 3.34, 3.61], [0.0, 0.68, 0.43], [5.14, 3.3, 0.7], [3.86, 9.78, 1.84], [11.29, 1.87, 5.64], [2.7, 4.78, 9.45], [8.26, 8.86, 1.54], [9.27, 3.4, 7.18], [10.38, 3.54, 1.29], [6.57, 10.82, 2.4], [6.47, 7.6, 9.59], [3.96, 3.52, 7.13], [8.22, 10.86, 10.02], [10.8, 8.98, 7.62], [9.13, 7.49, 9.79], [0.3, 6.85, 3.41], [1.12, 1.15, 7.88], [8.05, 0.71, 4.16], [10.83, 8.44, 5.08], [2.49, 1.72, 5.88], [10.6, 8.21, 0.58], [4.93, 1.05, 6.62], [0.49, 6.01, 6.01], [7.59, 3.31, 0.14], [2.06, 9.0, 8.06], [7.56, 1.32, 7.32], [2.69, 2.79, 0.09], [5.9, 9.85, 10.86], [2.17, 7.79, 5.04]], "P": [[10.71, 3.16, 2.78], [7.97, 3.92, 10.11], [3.52, 8.5, 7.78], [1.12, 1.99, 6.62]], "Si": [[3.18, 11.15, 1.35], [2.08, 4.22, 10.76], [7.79, 6.74, 9.28], [4.29, 4.12, 3.9], [9.9, 8.98, 6.32], [4.03, 2.28, 6.14], [7.13, 9.32, 2.57], [5.32, 8.46, 10.31], [0.58, 8.97, 8.8], [0.29, 0.35, 1.99], [8.03, 10.65, 5.07], [6.27, 0.35, 7.16], [7.79, 6.62, 6.22], [3.76, 2.71, 1.31], [10.64, 4.11, 11.09], [6.41, 2.33, 0.7], [7.77, 2.92, 7.32], [7.67, 0.71, 2.56], [4.45, 8.28, 1.83], [0.7, 7.24, 4.99], [10.53, 7.24, 10.63], [6.66, 11.09, 10.11]], "Y": [[4.31, 7.43, 5.02], [10.12, 8.4, 2.78], [10.59, 4.13, 5.7], [7.35, 3.96, 4.29], [2.56, 5.05, 7.33], [1.34, 0.84, 10.04], [9.69, 10.36, 0.13], [2.02, 5.7, 2.7]]}}, "density": {"method": "The volume that VASP's r²SCAN+rVV10 gave after the learned potential's quench.", "known_error": "It was 4% from the measured density (root mean square) in 45 oxide glasses and dense films.", "g_per_cm3": 2.88}, "thermal_conductivity": {"method": "Calculated by the harmonic theory of Allen and Feldman, in r²SCAN+rVV10 without spin, by our plane-wave PAW DFT code. That relaxed the cell's atoms again at its volume, to 0.003 eV/Å, and found its force constants by perturbation theory, at 500 eV and Γ. They were interpolated to 4×4×4 wavevectors, with the long-ranged forces of the Born charges. A mode's diffusivity sums its couplings to the others by the heat flux, and we gave that sum's delta function a Gaussian's standard deviation of 1.4 meV, which is four spacings of the lower half of the modes. The modes have Bose–Einstein statistics, and the structure is frozen at every temperature. Anharmonicity, the long free paths of sound waves, any electrons' heat and a film's interfaces are left out.", "known_error": "It usually reads low, and it failed its check on films. For about 55 bulk oxide glasses at room temperature, it gave a median 0.8 of the measured value, and 0.65 to 1.1 for eight in ten. About a quarter of those were measured as diffusivities, which we multiplied by our own heat capacities. For 19 oxide and nitride films the median was 0.8 too, but that range was 0.5 to 1.6, and it predicted the changes between one laboratory's films no better than assuming none. In–Zn and In–Ga–Zn oxides read 0.45 to 0.75, and no oxide of Hf or Zr could be checked. Other temperatures are nearly unchecked, and the cold values can be much lower still, as Si₃N₄'s was at 100 K.", "at_300_k_w_per_m_k": 0.724, "along_x_y_and_z_at_300_k_w_per_m_k": [0.812, 0.639, 0.721], "by_temperature_w_per_m_k": {"100 K": 0.4, "150 K": 0.532, "200 K": 0.618, "250 K": 0.678, "300 K": 0.724, "400 K": 0.788, "500 K": 0.829, "600 K": 0.856}}, "dielectric_response": {"method": "Perturbation theory in r²SCAN+rVV10 by our DFT code, on a shifted 2×2×2 mesh, with the ions' part from the harmonic modes at Γ. One soft mode can dominate that part in a cell.", "known_error": "These weren't themselves checked against measurements. In 356 oxide cells both constants were a median 2% above those of a method in VASP, whose static constant erred by about 25% against measured oxides. That one was 1.6 to 1.8 times too high for five of nine films with much La or Zr, and only 0.4 to 0.6 of the four highest measured constants, those of Nb₂O₅, SrTa₂O₆, LaLuO₃ and a bismuth borate.", "electronic_dielectric_constant": 2.49, "static_dielectric_constant": 6.33, "mean_born_charges_e": {"O": -1.74, "P": 3.66, "Si": 3.27, "Y": 3.52}}, "run_times": ["r²SCAN+rVV10 relaxation, perturbation theory with a field and Allen–Feldman sums in our DFT code (100 atoms): 644 s on 16 vCPUs (AMD EPYC)."]}